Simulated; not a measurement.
{"formula": "BiSb3S6", "space_group": "P2_1/m", "property": "electronic permittivity and Born charges", "method": {"name": "HSE06 perturbation theory, with the ions held, on the structure from r²SCAN+rVV10", "program": "dft", "known_error": "In our tests of HSE06 on 19 crystals without moments, the electronic permittivity was typically 2% from the measured one, and at worst 35% too low."}, "notes": ["Those differ slightly, which adds to the error of any difference between the runs, and can by itself fail a check.", "The structure's stability wasn't tested in HSE06.", "The values leave out spin–orbit coupling.", "The remaining notes are on the crystal's structure and ground state.", "Without spin–orbit coupling, a narrow gap in r²SCAN+rVV10 of a compound of Sb, Te, Hg or Tl can be too wide as well as too narrow.", "With spin–orbit coupling a gap in r²SCAN+rVV10 is usually too narrow, so it needn't be nearer the real one than the gap without."], "caution": "Some of these results are doubtful; see the notes after them.", "values": {"electronic_permittivity": null, "refractive_index": null, "principal_refractive_indices": null, "birefringence": null, "reflectance_below_the_gap": null, "electronic_polarisability_Å3_per_formula_unit": null, "electronic_permittivity_tensor": null, "born_charges_e": null}, "structure": {"cell": {"a": 11.314, "b": 3.868, "c": 11.591, "beta": 100.21}, "sites": [["Bi", "2e", 0.1803, 0.25, 0.0144], ["Sb", "2e", 0.3419, 0.25, 0.4112], ["Sb", "2e", 0.5783, 0.25, 0.1589], ["Sb", "2e", 0.9665, 0.25, 0.6916], ["S", "2e", 0.1245, 0.25, 0.4525], ["S", "2e", 0.2715, 0.25, 0.7945], ["S", "2e", 0.62, 0.25, 0.4437], ["S", "2e", 0.6159, 0.25, 0.9572], ["S", "2e", 0.7844, 0.25, 0.7751], ["S", "2e", 0.9591, 0.25, 0.1152]], "relaxed_in": "r²SCAN+rVV10", "starting_structure": "a calculated one from the Alexandria database"}, "ground_state": {"method": "r²SCAN+rVV10", "program": "dft", "energy_above_hull_meV_per_atom": 22, "magnetic_order": "none"}, "notes_on_the_results": {"notes": ["The numbers that follow are only as calculated, and are too unsure to count as results. The response to a field didn't converge with the k-points of our usual mesh, and no finer one was run.", "Electronic permittivity ε∞, with the ions held: 12.04 along b, and from 7.90 to 11.25 in the plane of a and c, with a mean of 10.39. Well below the gap and above the vibrations, the mean gives a refractive index of 3.224, and the birefringence is 0.659.", "Born charges in e, as means over directions, with their range over an element's sites: Bi +6.28, Sb +3.89 to +4.51, S −4.15 to −2.68.", "Where the gap without exact exchange is narrow or closed, as it is here, HSE06's electronic permittivity can be far off."]}, "run_times": {"this_property": ["HSE06 single point (20 atoms, 18 k-points): 32 s on 16 vCPUs (AMD EPYC).", "HSE06 DFPT permittivity and Born charges with their ground state (20 atoms, 18 k-points): 27 min on 32 vCPUs (AMD EPYC).", "r²SCAN DFPT permittivity and Born charges with their ground state (20 atoms, 18 k-points): 2.2 min on 16 vCPUs (AMD EPYC).", "r²SCAN DFPT permittivity and Born charges with their ground state (20 atoms, 48 k-points, further k-points of its own for the field's response): 96 s on 16 vCPUs (Intel Xeon 6975P-C).", "Together these used 16 vCPU-hours."]}}